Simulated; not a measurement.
{"formula": "Mn7GeN2", "space_group": "P4/mmm", "property": "electric field gradients and quadrupole couplings", "method": {"name": "r²SCAN", "program": "dft", "known_error": "In our tests on 74 crystals, none a known magnet or with a U, 83 quadrupole couplings lay typically 10% from the measured ones, but small ones can be far off, and in four salts with nearly degenerate d orbitals Fe's Mössbauer splittings were mostly 1.6 to 3 times too large."}, "notes": ["The gradients are for atoms at rest. Vzz is the tensor's principal value of largest size. A coupling is the size of eQVzz/h, for the isotope's tabulated quadrupole moment Q (Stone, IAEA, INDC(NDS)-0833, 2021). A site's number counts its element's sites in the structure's order.", "The gradients are those of the magnetic state, whose order, uneven filling of the orbitals or slight distortion can give a site a gradient or an asymmetry that the structure's symmetry forbids. Where it makes a site's atoms differ, the largest is given. An NQR line leaves out the hyperfine field of that order, which would split it.", "The remaining notes are on the crystal's structure and ground state.", "r²SCAN can give a metal moments that are too large, or that the real one lacks, and can choose the wrong order.", "r²SCAN's large moments on Mn made several metals' volumes over 5% too large in our tests."], "caution": "Some of these results are doubtful; see the notes after them.", "values": {"sites": {"Mn1": {"Vzz_1e21_V_per_m2": -9.83, "asymmetry": 0.0, "Vzz_axis": "along c (towards a neighbouring N)", "isotope": "55Mn", "quadrupole_coupling_size_MHz": 78.5, "highest_NQR_line_MHz": 23.5}, "Mn2": {"Vzz_1e21_V_per_m2": -7.14, "asymmetry": 0.0, "Vzz_axis": "along c (towards a neighbouring N)", "isotope": "55Mn", "quadrupole_coupling_size_MHz": 57.0, "highest_NQR_line_MHz": 17.1}, "Mn3": {"Vzz_1e21_V_per_m2": 0.74, "asymmetry": 0.0, "Vzz_axis": "along c", "isotope": "55Mn", "quadrupole_coupling_size_MHz": 5.94, "highest_NQR_line_MHz": 1.78}, "Mn4": {"Vzz_1e21_V_per_m2": -7.1, "asymmetry": 0.16, "Vzz_axis": "at right angles to c (towards a neighbouring N)", "isotope": "55Mn", "quadrupole_coupling_size_MHz": 56.6, "highest_NQR_line_MHz": 16.9}, "Ge": {"Vzz_1e21_V_per_m2": 5.78, "asymmetry": 0.0, "isotope": "73Ge", "quadrupole_coupling_size_MHz": 27.4, "highest_NQR_line_MHz": 4.56}, "N": {"Vzz_1e21_V_per_m2": -0.32, "asymmetry": 0.0, "isotope": "14N", "quadrupole_coupling_size_MHz": 0.157, "highest_NQR_line_MHz": 0.118}}}, "structure": {"cell": {"a": 3.988, "c": 7.952}, "sites": [["Mn", "1a", 0, 0, 0], ["Mn", "1b", 0, 0, 0.5], ["Mn", "1c", 0.5, 0.5, 0], ["Mn", "4i", 0, 0.5, 0.2456], ["Ge", "1d", 0.5, 0.5, 0.5], ["N", "2g", 0, 0, 0.2467]], "relaxed_in": "r²SCAN", "starting_structure": "a calculated one, made by putting other elements into a structure from the Materials Project or the Crystallography Open Database and relaxing it with the learned potential PET-OMat"}, "ground_state": {"method": "r²SCAN", "program": "dft", "energy_above_hull_meV_per_atom": 20, "magnetic_order": "ferrimagnetic"}, "notes_on_the_results": {"notes": ["By Löwdin's projections, Mn1's d orbitals hold 5.63 electrons, and dxy + dx²−y² − (dxz + dyz)/2 − dz² is −0.08, with z along the axis of Vzz; Mn2's d orbitals hold 5.61 electrons, and dxy + dx²−y² − (dxz + dyz)/2 − dz² is +0.04, with z along the axis of Vzz; Mn4's d orbitals hold 5.63 electrons, and dxy + dx²−y² − (dxz + dyz)/2 − dz² is +0.09, with z along the axis of Vzz. These counts move charge from anions to cations, so they compare only between sites with like neighbours, and to about 0.03 electron. A positive imbalance makes Vzz more positive, but uneven p orbitals, which aren't counted, often outweigh it.", "At Ge and N, a coarser mesh of k-points may change the gradient by up to a quarter, or by 0.04 × 10²¹ V/m² where it is small."]}, "run_times": {"this_property": ["r²SCAN single point with electric field gradients, 2 runs (10 atoms, spin-polarised): 53 s (1,440 k-points) and 84 s (3,150 k-points) on 16 vCPUs (AMD EPYC).", "r²SCAN single point (10 atoms, 810 k-points, spin-polarised): 35 s on 16 vCPUs (AMD EPYC).", "Together these used 46 vCPU-minutes."]}}